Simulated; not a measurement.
{"formula": "Li2WO3(TeO3)", "space_group": "P2_1/c", "property": "relaxed structure and ground state", "method": {"name": "r²SCAN+D3", "program": "dft", "in_general": "The crystal is relaxed with density functional theory in a plane-wave PAW code, using r²SCAN+D3, with spin. That is r²SCAN, a meta-GGA functional, with the D3(BJ) correction for dispersion forces. DFT starts from a learned potential's guess (PET-MAD or PET-OMat) where that lies near the starting structure, and from the starting structure too where the guess goes far. A few collinear magnetic orders are tried wherever a moment survives, and the relaxation keeps the starting symmetry unless such an order lowers it. All this is at 0 K, for perfectly ordered crystals, without zero-point energy, spin–orbit coupling or a Hubbard U. D3 adds an attraction between pairs of atoms, whose strength goes by their elements and their numbers of neighbours. It is used with Becke–Johnson damping and without its three-body term. D4 has one, but its pair terms differ too, since they depend on charges and have other fitted numbers. In the binding between layers, chains or molecules, that difference outweighed the triples in about half of 38 crystals that we compared. For some elements the pairs' strength can change abruptly with the number of neighbours, which put steps of up to 75 meV per atom in the energies of their measured crystals as we scaled the cells. Such steps turned up with Cr, Mn, Fe, Co, Ni, Ge, Mo, Tc, Ru, Pd, In, Sn, W, Re, Tl and Pb, though seldom with some of them."}, "notes": ["The dispersion term of r²SCAN+D3 can change abruptly with an atom's number of neighbours. As we scaled measured crystals' cells, this put steps of up to 8 meV per atom in the energies of some with W. We didn't check this crystal or its elements' references for such a step. One could make its cell and energy wrong."], "structure": {"cell": {"a": 5.366, "b": 12.825, "c": 8.46, "beta": 124.9}, "sites": [["Li", "4e", 0.0436, 0.0702, 0.2378], ["Li", "4e", 0.2612, 0.1478, 0.0186], ["W", "4e", 0.4752, 0.0919, 0.7573], ["Te", "4e", 0.1829, 0.7019, 0.9337], ["O", "4e", 0.1517, 0.0549, 0.7584], ["O", "4e", 0.1909, 0.6922, 0.708], ["O", "4e", 0.22, 0.2487, 0.6914], ["O", "4e", 0.306, 0.0232, 0.1606], ["O", "4e", 0.3178, 0.0933, 0.5082], ["O", "4e", 0.3333, 0.657, 0.4686]], "relaxed_in": "r²SCAN+D3", "starting_structure": "a measured one from the Crystallography Open Database", "before_relaxation": {"space_group": "P2_1/c", "cell": {"a": 5.395, "b": 12.944, "c": 8.527, "beta": 124.87}, "sites": [["Li", "4e", 0.043, 0.068, 0.2361], ["Li", "4e", 0.265, 0.146, 0.0212], ["W", "4e", 0.4721, 0.0929, 0.7549], ["Te", "4e", 0.1828, 0.7042, 0.9321], ["O", "4e", 0.1566, 0.0557, 0.7604], ["O", "4e", 0.1961, 0.6929, 0.7114], ["O", "4e", 0.2197, 0.2482, 0.6932], ["O", "4e", 0.3086, 0.0201, 0.1636], ["O", "4e", 0.3123, 0.0929, 0.5081], ["O", "4e", 0.331, 0.6574, 0.4691]]}}, "values": {"volume_Å3_per_atom": 11.94, "density_g_per_cm3": 5.86, "formation_energy_eV_per_atom": -2.038, "band_gap_eV": 3.97, "least_direct_gap_eV": 4.01, "magnetic_order": "none"}, "measured": ["Measured at 293 K: a = 5.395 Å, b = 12.944 Å, c = 8.527 Å and β = 124.87° (Nguyen and Halasyamani, Inorganic Chemistry, 2012; COD 4330276). The relaxed volume is 2.3% smaller. In the measured cell, the relaxed fractional coordinates put every atom within 0.05 Å of its measured place."], "notes_on_the_results": {"notes": ["Relaxed Li₂WO₃(TeO₃): space group P2_1/c, 40 atoms in the primitive cell, 11.94 Å³ per atom, 5.86 g/cm³", "Neighbours: Li1 has 5 O (4 at 1.91 to 2.08 and 1 at 2.62 Å) [1 more O at 3.01 Å]. Li2 has 5 O at 1.93 to 2.26 Å. W has 6 O (3 at 1.76 to 1.80 and 3 at 2.09 to 2.31 Å) [WO₆ octahedron, uneven bonds, angles 76 to 104°]. Te has 4 O (3 at 1.88 to 1.94 and 1 at 2.47 Å) [TeO₃ trigonal pyramid]. O1 has 1 W at 1.80 Å, 2 Li at 1.93 and 2.26 Å and 1 Te at 2.47 Å. O2 has 1 Te at 1.94 Å, 1 W at 2.09 Å and 1 Li at 2.14 Å. O3 has 1 Te at 1.88 Å, 2 Li at 2.08 and 2.62 Å and 1 W at 2.31 Å. O4 has 1 W at 1.76 Å and 2 Li at 1.93 and 1.96 Å. O5 has 1 W at 1.77 Å and 1 Li at 1.91 Å. O6 has 1 Te at 1.93 Å, 2 Li at 2.08 and 2.12 Å and 1 W at 2.10 Å. The shortest Li–Li distance is 2.88 Å and Li–W 3.10 Å.", "Formation energy: −2.038 eV per atom, from bcc Li (space group Im-3m), bcc W (space group Im-3m), trigonal Te (space group P3_121) and O₂ molecules.", "Magnetism: no moments survive from a start with parallel spins.", "Band gap (r²SCAN+D3): 3.97 eV, indirect, from Γ to a point near k = (0.02, 0.06, −0.41). The least direct gap is 4.01 eV, at Γ. Here k is in the reciprocal axes of the conventional cell."]}, "run_times": {"this_calculation": ["The learned potential PET-MAD, first guess at the structure, which DFT may not use (40 atoms): 13 s on 4 vCPUs (Intel Xeon).", "r²SCAN+D3 single point, 2 runs (40 atoms): 10 s (80 k-points) and 24 s (20 k-points, spin-polarised) on 16 vCPUs (AMD EPYC).", "r²SCAN+D3 relaxation (40 atoms, 20 k-points, 10 steps): 14 s on 16 vCPUs (AMD EPYC).", "r²SCAN+D3 single point with band energies, 2 runs (40 atoms, 20 k-points): 9 s (bands at 22 k-points) and 34 s (bands at 80 k-points) on 16 vCPUs.", "s-dftd3, D3 dispersion energies at several volumes (40 atoms): 1 s on 4 vCPUs (AMD EPYC).", "Together these used 25 vCPU-minutes."]}}